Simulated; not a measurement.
{"formula": "La2RhIrB2N2", "space_group": "P-4m2", "property": "phonon-limited electrical resistivity", "method": {"name": "Harmonic phonons and their coupling to the electrons by linear response in PBEsol, with spin–orbit coupling, and then the Boltzmann equation, whose result our own script scales to the converged plasma energy", "program": "dft", "known_error": "In our tests on 16 heavy metals it gave 0.6 to 1.3 times the measured resistivities, and typically 0.85 times."}, "notes": ["Rh and Ir are ordered here on sites with like surroundings, over which a real sample may mix them at random. The resistivity is the ordered model's. Scattering by disorder is left out, and can far outweigh the phonons', so the disordered alloy's may be many times higher.", "The mesh of phonons stands for a supercell 12 Å wide. The electrons' smearing of 0.4 eV, with which the phonons were calculated, can hide a weak charge-density wave. For the sums over the Fermi surface, the phonons and their coupling were interpolated onto a much denser mesh.", "The resistivity that is given without an axis is the inverse of the conductivity's mean over directions, the mean free path is a mean too, and the plasma energy a root mean square.", "In our tests on 19 superconductors, which were without spin–orbit coupling, λ in PBEsol missed the value inferred from experiment by a factor of 1.4 on average.", "It's in PBEsol since we don't run r²SCAN's linear response with spin–orbit coupling."], "caution": "Some of these results are doubtful; see the notes after them.", "structure": {"cell": {"a": 3.878, "c": 7.523}, "sites": [["La", "2g", 0, 0.5, 0.3273], ["Rh", "1a", 0, 0, 0], ["Ir", "1b", 0.5, 0.5, 0], ["B", "2g", 0, 0.5, 0.856], ["N", "2g", 0, 0.5, 0.6596]], "relaxed_in": "r²SCAN", "starting_structure": "a calculated one from the Open Quantum Materials Database"}, "values": {"resistivity_300K_microohm_cm": 23, "resistivity_by_axis_300K_microohm_cm": {"a": 22, "c": 24}, "resistivity_rise_300K_percent_per_K": 0.43, "resistivity_77K_microohm_cm": 2.5, "resistivity_of_8nm_wire_along_best_of_three_axes_300K_microohm_cm": 53, "current_weighted_mean_free_path_300K_nm": 12, "drude_lifetime_300K_fs": 18, "electronic_thermal_conductivity_by_wiedemann_franz_300K_W_per_m_K": 32, "plasma_energy_eV": 3.4, "plasma_energy_by_axis_eV": {"a": 3.5, "c": 3.3}, "root_mean_square_fermi_speed_1e6_m_per_s": 0.51, "states_of_both_spins_at_fermi_level_per_eV_per_atom": 0.24, "electron_phonon_coupling_lambda": 0.32, "transport_electron_phonon_coupling": 0.3, "phonon_energy_below_which_half_of_the_transport_coupling_lies_meV": 25, "phonon_energy_below_which_half_of_the_resistivity_at_77K_lies_meV": 15}, "ground_state": {"method": "r²SCAN", "program": "dft", "energy_above_hull_meV_per_atom": 0, "magnetic_order": "none"}, "notes_on_the_results": {"notes": ["The values aren't for the structure given, but for the one to which it relaxes again in PBEsol without spin–orbit coupling, where its volume is 2.3% smaller.", "In μΩ cm, the resistivity is 1207 times the transport coupling, λ_tr, over the square of the plasma energy in eV, times 0.84 for how fully 300 K excites the phonons, and times 0.90 for the rest: the current favours the states that scatter least, and the bands change within kT of the Fermi level. The rise with temperature and the value at 77 K are by Ziman's formula, which at 77 K lay 10 to 80% above the full Boltzmann equation in our tests.", "The wire is a square one along a, the best of three directions at right angles, whose walls scatter every electron diffusely. Wires in other directions may differ: in our two tests on cubic metals, they gave up to 7% more in NiAl, and about twice as much in ReO₃.", "The mean free path isn't scaled to the converged plasma energy, and its convergence with the mesh for the Fermi surface wasn't checked. With an eighth of the points on the mesh for the Fermi surface, the resistivity comes out within 1%, and the wire's differs by under 1%. The density of states on the mesh for the Fermi surface is 5% above the converged one, so λ is probably about as much too high. The figure that is given for the states at the Fermi level is the converged one, and not the mesh's. The phonons' own mesh wasn't refined. At q = (0.5, 0, 0), q = (0.5, 0, 0.5), q = (0.5, 0.5, 0) and q = (0.5, 0.5, 0.5) in the reciprocal axes of the cell that is given, where a distortion would double the primitive cell, the phonons are merely interpolated, so an instability there could be missed."]}, "run_times": {"this_property": ["PBEsol single point, 2 runs (8 atoms): 6 s (72 k-points) and 18 s (810 k-points) on 4 vCPUs (Intel Xeon).", "PBEsol relaxation (8 atoms, 384 k-points, 7 steps): 25 s on 4 vCPUs (Intel Xeon).", "PBEsol+SOC DFPT electron–phonon coupling with its ground state, Boltzmann resistivity and Eliashberg equations (8 atoms, 486 k-points, 18-point q-mesh, 9,216-point fine k- and q-mesh): 79 min on 60 vCPUs (Intel Xeon).", "Together these used 79 vCPU-hours."]}}